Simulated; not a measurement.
{"series": "Ions by the loss of C4H6 from M(C4H6)(CO), in the gas", "what_changes": "the central atom, M", "about": "These values are gathered from the members' own records, and the series may have further members that aren't given here. A pair of members is compared in the methods that have both. The methods disagree on it if two put it in opposite orders, each by more than any stated margin, and it's otherwise too close to tell if one is within that margin. Signs are counted likewise. A percentage is null where the mean size is within the margin. Agreement between methods doesn't show that they're right.", "quantities": [{"quantity": "the threshold at 0 K of dissociative ionisation, in eV", "methods_and_checks": ["A threshold is the least energy that an electron has to bring for the parts at rest, with no barrier or resonance calculated, and a negative one means that the step gives out energy. Single points in PySCF, in a triple-zeta basis with diffuse functions (quadruple zeta for CCSD(T)), on ωB97X-D3(BJ) structures, with a shared spin–orbit shift and, unless the value is vertical, zero-point energy. A member may never have been made. Each ion has the lowest form that any start reached. Other isomers weren't searched for, and may lie lower. The check that follows covers only the members that are marked as within it. On 16 measured thresholds of dissociative ionisation (of halomethanes, three hydrides and three carbonyls), ωB97M-V is off by a mean of 0.25 eV (2.1%), which passes the limit of 3% that was set beforehand, as do its trends."], "members": [{"member": "e⁻ + Mo(C4H6)(CO) → Mo(CO)⁺ + 1,3-C4H6 + 2 e⁻", "note": "ωB97M-V is 0.36 eV from CCSD(T) for this value, so the main value is unsure. CCSD(T) is unsure, since its triples move it by 1.04 eV for this value.", "ωB97M-V": 8.96, "PBE0-D3(BJ)": 9.31, "r²SCAN-D4": 9.49, "B2GP-PLYP-D3(BJ)": 9.58, "CCSD(T)": 9.32}, {"member": "e⁻ + Fe(C4H6)(CO) → Fe(CO)⁺ + 1,3-C4H6 + 2 e⁻", "note": "ωB97M-V is 0.69 eV from CCSD(T) for this value, so the main value is unsure. CCSD(T) is unsure, since its triples move it by 0.94 eV for this value. Its own record has more doubts.", "ωB97M-V": 8.63, "PBE0-D3(BJ)": 8.98, "r²SCAN-D4": 9.68, "B2GP-PLYP-D3(BJ)": 8.88, "CCSD(T)": 9.32}, {"member": "e⁻ + Ru(C4H6)(CO) → Ru(CO)⁺ + 1,3-C4H6 + 2 e⁻", "note": "ωB97M-V is 0.43 eV from CCSD(T) for this value, so the main value is unsure. CCSD(T) is unsure, since its triples move it by 0.93 eV for this value.", "ωB97M-V": 9.87, "PBE0-D3(BJ)": 10.17, "r²SCAN-D4": 10.48, "B2GP-PLYP-D3(BJ)": 10.52, "CCSD(T)": 10.3}], "agreement": {"margin": 0.05, "all methods": {"on_each_member's_sign": {"agree": 3, "disagree": 0}, "on_each_pair's_order": {"agree": 2, "disagree": 1}}, "PBE0-D3(BJ) against ωB97M-V": {"on_each_member's_sign": {"agree": 3, "disagree": 0}, "on_each_pair's_order": {"agree": 3, "disagree": 0}, "mean_difference": 0.333, "mean_absolute_difference_as_percent_of_the_mean_size": 3.6, "mean_absolute_difference_in_changes_between_members_as_percent_of_their_mean_size": 4.0}, "r²SCAN-D4 against ωB97M-V": {"on_each_member's_sign": {"agree": 3, "disagree": 0}, "on_each_pair's_order": {"agree": 2, "disagree": 1}, "mean_difference": 0.73, "mean_absolute_difference_as_percent_of_the_mean_size": 8.0, "mean_absolute_difference_in_changes_between_members_as_percent_of_their_mean_size": 41.9}, "B2GP-PLYP-D3(BJ) against ωB97M-V": {"on_each_member's_sign": {"agree": 3, "disagree": 0}, "on_each_pair's_order": {"agree": 3, "disagree": 0}, "mean_difference": 0.507, "mean_absolute_difference_as_percent_of_the_mean_size": 5.5, "mean_absolute_difference_in_changes_between_members_as_percent_of_their_mean_size": 32.3}, "CCSD(T) against ωB97M-V": {"on_each_member's_sign": {"agree": 3, "disagree": 0}, "on_each_pair's_order": {"agree": 2, "disagree": 0, "too_close_to_tell": 1}, "mean_difference": 0.493, "mean_absolute_difference_as_percent_of_the_mean_size": 5.4, "mean_absolute_difference_in_changes_between_members_as_percent_of_their_mean_size": 26.6}}}, {"quantity": "the threshold at 0 K of dissociative attachment, with the electron on what remains, in eV", "methods_and_checks": ["A threshold is the least energy that an electron has to bring for the parts at rest, with no barrier or resonance calculated, and a negative one means that the step gives out energy. Single points in PySCF, in a triple-zeta basis with diffuse functions (quadruple zeta for CCSD(T)), on ωB97X-D3(BJ) structures, with a shared spin–orbit shift and, unless the value is vertical, zero-point energy. A member may never have been made. Each ion has the lowest form that any start reached. Other isomers weren't searched for, and may lie lower. Thresholds of attachment aren't checked against measurements."], "members": [{"member": "e⁻ + Mo(C4H6)(CO) → Mo(CO)⁻ + 1,3-C4H6", "note": "The methods disagree on the spin of Mo(CO)⁻: the doublet is lower in B2GP-PLYP-D3(BJ), by up to 0.11 eV. The relaxed Mo(CO)⁻ is taken as the quartet in every method. In ωB97M-V, Mo(CO)⁻ is a mixture of spins (⟨S²⟩ is 4.20, against 3.75 for a pure quartet), and no energy is corrected for that.", "ωB97M-V": 1.96, "PBE0-D3(BJ)": 2.11, "r²SCAN-D4": 2.09, "B2GP-PLYP-D3(BJ)": 2.59, "CCSD(T)": 2.01}, {"member": "e⁻ + Fe(C4H6)(CO) → Fe(CO)⁻ + 1,3-C4H6", "note": "In ωB97M-V, Fe(C4H6)(CO) is a mixture of spins (⟨S²⟩ is 2.20, against 2.00 for a pure triplet), and no energy is corrected for that. In ωB97M-V, Fe(CO)⁻ is a mixture of spins (⟨S²⟩ is 4.17, against 3.75 for a pure quartet), and no energy is corrected for that.", "ωB97M-V": 1.36, "PBE0-D3(BJ)": 1.43, "r²SCAN-D4": 1.73, "B2GP-PLYP-D3(BJ)": 1.55, "CCSD(T)": 1.42}, {"member": "e⁻ + Ru(C4H6)(CO) → Ru(CO)⁻ + 1,3-C4H6", "note": "In the reference determinant of CCSD(T), Ru(CO)⁻ is a mixture of spins (⟨S²⟩ is 1.14, against 0.75 for a pure doublet), which makes CCSD(T) and B2GP-PLYP-D3(BJ) less sure.", "ωB97M-V": 1.55, "PBE0-D3(BJ)": 1.55, "r²SCAN-D4": 1.48, "B2GP-PLYP-D3(BJ)": 1.76, "CCSD(T)": 1.44}], "agreement": {"margin": 0.05, "all methods": {"on_each_member's_sign": {"agree": 3, "disagree": 0}, "on_each_pair's_order": {"agree": 2, "disagree": 1}}, "PBE0-D3(BJ) against ωB97M-V": {"on_each_member's_sign": {"agree": 3, "disagree": 0}, "on_each_pair's_order": {"agree": 3, "disagree": 0}, "mean_difference": 0.0733, "mean_absolute_difference_as_percent_of_the_mean_size": 4.5, "mean_absolute_difference_in_changes_between_members_as_percent_of_their_mean_size": 25.0}, "r²SCAN-D4 against ωB97M-V": {"on_each_member's_sign": {"agree": 3, "disagree": 0}, "on_each_pair's_order": {"agree": 2, "disagree": 1}, "mean_difference": 0.143, "mean_absolute_difference_as_percent_of_the_mean_size": 11.7, "mean_absolute_difference_in_changes_between_members_as_percent_of_their_mean_size": 73.3}, "B2GP-PLYP-D3(BJ) against ωB97M-V": {"on_each_member's_sign": {"agree": 3, "disagree": 0}, "on_each_pair's_order": {"agree": 3, "disagree": 0}, "mean_difference": 0.343, "mean_absolute_difference_as_percent_of_the_mean_size": 21.1, "mean_absolute_difference_in_changes_between_members_as_percent_of_their_mean_size": 73.3}, "CCSD(T) against ωB97M-V": {"on_each_member's_sign": {"agree": 3, "disagree": 0}, "on_each_pair's_order": {"agree": 2, "disagree": 0, "too_close_to_tell": 1}, "mean_difference": 0.0, "mean_absolute_difference_as_percent_of_the_mean_size": 4.5, "mean_absolute_difference_in_changes_between_members_as_percent_of_their_mean_size": 28.3}}}]}